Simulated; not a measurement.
{"formula": "Ba4Pd2Au", "space_group": "I-42d", "property": "optical response and colour of a metal", "method": {"name": "r²SCAN", "program": "dft", "known_error": "In our tests on 21 metals, its reflectance near 633 nm missed the measured one by 4 percentage points in the median, but by 19 to 28 in copper, TiN and AuAl₂, and in an earlier test by 38 in VN."}, "notes": ["The spectrum is that of independent particles, without local fields or spin–orbit coupling. The free electrons' damping isn't calculated, but taken as 0.1 eV. The transitions between bands are smeared by 0.1 eV, and their lifetimes, which would smooth peaks and dips, are left out.", "A reflectance is a flat surface's at normal incidence, and the colour is that of its mirror reflection in daylight. They and ε are means over polarisations. The film is free-standing and has that mean ε, and the sunlight is AM1.5G. The sphere is far smaller than the wavelength, and a value for a range is a mean over photon energy. The dip is the lowest clear local minimum from 390 to 750 nm, and its place is only rough.", "The lowest plasmon is taken as the first energy at which ε₁ rises through zero with an ε₂ under 2, or under 5 if that zero is sharp. The strongest peak of energy loss can lie far higher."], "values": {"unscreened_plasma_energy_of_free_electrons_eV": 2.4, "polarisation_of_plasmon_and_onset": "none, as they are those of the mean ε", "lowest_plasmon_eV": 7.74, "interband_onset_eV": null, "reflectance_percent": {"450 nm": 41, "550 nm": 32, "633 nm": 48, "650 nm": 50}, "permittivity_at_633_nm": {"ε1": -2.7, "ε2": 8.0}, "dip_in_reflectance": {"wavelength_nm": 550, "reflectance_percent": 32}, "interband_ε2": {"0.5 eV": 36, "0.75 eV": 28, "1 eV": 28, "1.25 eV": 18, "1.5 eV": 16, "2 eV": 7.5, "3 eV": 8.6, "5 eV": 4.2}, "plasmonic_quality_−ε1/ε2_at_633_nm": 0.34, "colour_CIELAB": {"L*": 66, "a*": 12, "b*": -5, "C*": 14}, "sunlight_absorbed_by_an_opaque_piece_percent": 50, "daylight_through_a_10_nm_film_percent": 50, "width_of_hyperbolic_range_eV": 0.0, "absorption_of_a_small_sphere_in_water_um2_per_um3": {"400 to 700 nm": 25, "700 to 1350 nm": 8.3}, "mean_interband_ε2_from_800_to_2500_nm": 25}, "structure": {"cell": {"a": 9.938, "c": 9.821}, "sites": [["Ba", "16e", 0.0645, 0.184, 0.3172], ["Pd", "8d", 0.3706, 0.25, 0.125], ["Au", "4a", 0, 0, 0]], "relaxed_in": "r²SCAN", "starting_structure": "a calculated one from the Alexandria database"}, "ground_state": {"method": "r²SCAN", "program": "dft", "energy_above_hull_meV_per_atom": 13, "magnetic_order": "none"}, "notes_on_the_results": {"notes": ["The mean ε₁ first rises through zero at 0.83 eV, but with an ε₂ of 25 that is too damped to count as a plasmon. The lowest zero that is sharp, or has little loss, is the plasmon at 7.74 eV. By axis, the lowest plasmons are: 7.40 eV (a zero at 0.82 eV is too damped) across c and 7.74 eV (a zero at 0.88 eV is too damped) along c.", "Up to 8 eV, the mean ε₂ of the transitions between bands has a local peak of 10 at 2.8 eV. It is already over 1 at 0.3 eV, the lowest energy that is looked at, so no onset is given. A clear window, in which it stays under 1 just above the plasmon, is looked for only where the plasmon lies under 5 eV.", "At 633 nm, depending on the polarisation, it reflects 46% across c and 50% along c, a contrast of 3 points by the unrounded values.", "Between 0.5 and 5 eV, a small sphere of it in water absorbs with its most prominent peak at 2.07 eV, where its cross-section for each volume is 29 μm² per μm³ and ε is −1.0 + 6.1i. By 5 eV that cross-section has risen further, to 90. The sphere's plasmon needs ε₁ near −3.5 and a small ε₂.", "From 3.19 eV to 3.39 eV, ε₁ is negative for one polarisation and positive for another, and that is the widest of several such stretches. But to count as hyperbolic it has to be larger in size than ε₂ in both, and no such range is 0.05 eV wide. Within that stretch it comes nearest at 3.28 eV, where ε is −0.45 + 7.8i across c and 0.41 + 7.9i along c."]}, "run_times": {"this_property": ["r²SCAN single point with independent-particle optics (14 atoms, 5×5×5 k-mesh, 285 bands, k·p interpolation between the k-points): 3.9 min on 4 vCPUs (AMD EPYC)."]}}